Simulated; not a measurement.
{"formula": "C6H4BaN2O5", "space_group": "P-1", "property": "Seebeck coefficient against doping and temperature", "of": {"carriers": "holes"}, "method": {"name": "Boltzmann equation at a constant relaxation time, on r²SCAN's bands with spin–orbit coupling and without rVV10", "program": "The DFT code and BoltzTraP2 26.3.1", "known_error": "In our only tests with gaps over 1 eV in r²SCAN, on three oxides and TiCoSb, whose gaps reach 2.2 eV, it fell short of all 14 measured coefficients, typically by a third. Our checks add no k-points between the lines that a note describes, so a value can occasionally be off by several times what they show, above all where many bands cross near an edge, as in a supercell."}, "notes": ["Each mass is that of one parabolic band with as many holes and the same conductivity or Seebeck coefficient.", "While one sign of carrier conducts, the coefficient depends on how the relaxation time changes with energy, and not on its length. The second set of values has scattering in proportion to the density of states, which in doped crystals missed measurements by more, nearly always falling short, and sometimes had the wrong sign.", "Doping only moves the Fermi level in the static crystal's bands, which is crude at 10²¹ per cm³. Phonon drag and polarons are left out, and whether the crystal can be so doped or so heated isn't calculated.", "The remaining notes are on the crystal's structure and ground state.", "The gap in r²SCAN+rVV10 is typically 20 to 30% too narrow, by our tests."], "caution": "Some of these results are doubtful; see the notes after them.", "structure": {"cell": {"a": 5.577, "b": 7.897, "c": 9.776, "alpha": 94.11, "beta": 106.26, "gamma": 97.04}, "sites": [["Ba", "2i", 0.1803, 0.2837, 0.4484], ["C", "2i", 0.0648, 0.2348, 0.9089], ["C", "2i", 0.1131, 0.1956, 0.0491], ["C", "2i", 0.1407, 0.6814, 0.1468], ["C", "2i", 0.1881, 0.616, 0.2911], ["C", "2i", 0.229, 0.6893, 0.9215], ["C", "2i", 0.2947, 0.6479, 0.0614], ["O", "2i", 0.0087, 0.6001, 0.3464], ["O", "2i", 0.2235, 0.0152, 0.6297], ["O", "2i", 0.3722, 0.7736, 0.6352], ["O", "2i", 0.3791, 0.9886, 0.3518], ["O", "2i", 0.3986, 0.5679, 0.3446], ["N", "2i", 0.0261, 0.7639, 0.8651], ["N", "2i", 0.4069, 0.9346, 0.6383], ["H", "2i", 0.1839, 0.2016, 0.8437], ["H", "2i", 0.2718, 0.1303, 0.0962], ["H", "2i", 0.3378, 0.6576, 0.8495], ["H", "2i", 0.4579, 0.5853, 0.1033]], "relaxed_in": "r²SCAN+rVV10", "starting_structure": "a measured one from the Crystallography Open Database"}, "values": {"net_doping_per_cm3": [1e+18, 1e+19, 1e+20, 1e+21], "seebeck_coefficient_microvolt_per_K": {"300 K": [730, 532, 333, 128], "600 K": [770, 572, 373, 171], "900 K": [799, 601, 402, 203]}, "seebeck_coefficient_with_scattering_by_density_of_states_microvolt_per_K": {"300 K": [730, 531, 334, 130], "600 K": [758, 560, 360, 154], "900 K": [781, 582, 383, 181]}, "seebeck_coefficient_by_axis_microvolt_per_K": {"best conducting": {"300 K": [729, 530, 331, 123], "600 K": [761, 563, 364, 160], "900 K": [787, 588, 390, 188]}, "second": {"300 K": [735, 536, 338, 138], "600 K": [780, 581, 382, 181], "900 K": [808, 609, 410, 210]}, "third": {"300 K": [706, 508, 310, 133], "600 K": [843, 645, 448, 266], "900 K": [896, 697, 499, 304]}}, "conductivity_over_relaxation_time_1e18_per_ohm_m_s": {"300 K": [0.0059, 0.059, 0.58, 5.4], "600 K": [0.0044, 0.044, 0.43, 3.9], "900 K": [0.0032, 0.032, 0.31, 2.9]}, "conductivity_over_relaxation_time_by_axis_1e18_per_ohm_m_s": {"best conducting": {"300 K": [0.011, 0.11, 1.1, 10], "600 K": [0.0081, 0.081, 0.8, 7.1], "900 K": [0.0056, 0.056, 0.55, 4.9]}, "second": {"300 K": [0.0058, 0.058, 0.58, 5.5], "600 K": [0.0046, 0.046, 0.46, 4.2], "900 K": [0.0035, 0.035, 0.35, 3.2]}, "third": {"300 K": [0.00044, 0.0044, 0.043, 0.32], "600 K": [0.00039, 0.0039, 0.039, 0.39], "900 K": [0.00043, 0.0043, 0.043, 0.44]}}, "fermi_level_below_the_valence_band_top_eV": {"300 K": [-0.17, -0.11, -0.05, 0.03], "600 K": [-0.38, -0.26, -0.14, -0.01], "900 K": [-0.61, -0.43, -0.25, -0.06]}, "conductivity_mass_in_electron_masses": {"300 K": [4.8, 4.8, 4.8, 5.2], "600 K": [6.5, 6.5, 6.5, 7.2], "900 K": [8.9, 8.9, 9.0, 9.8]}, "seebeck_mass_in_electron_masses": {"300 K": [6.3, 6.2, 6.1, 4.9], "600 K": [4.3, 4.3, 4.2, 3.7], "900 K": [3.6, 3.6, 3.5, 3.3]}, "highest_power_factor_over_relaxation_time_1e10_W_per_m_K2_s": {"300 K": 10, "600 K": 12, "900 K": 12}, "doping_at_that_power_factor_per_cm3": {"300 K": 5e+20, "600 K": 8e+20, "900 K": 1e+21}, "seebeck_coefficient_at_that_power_factor_microvolt_per_K": {"300 K": 188, "600 K": 195, "900 K": 203}, "gap_of_these_bands_eV": 3.69}, "ground_state": {"method": "r²SCAN+rVV10", "program": "dft", "energy_above_hull_meV_per_atom": 395, "magnetic_order": "none"}, "notes_on_the_results": {"notes": ["The bands have a gap of 3.69 eV, against a gap of 3.69 eV without spin–orbit coupling.", "Within 0.3 eV of their top, the valence bands have maxima at the zone-boundary point k = (−0.5, 0.5, 0.5) (one valley), at Γ (one valley, 0.01 eV lower), at the zone-boundary point k = (0, 0.5, −0.5) (one valley, 0.11 eV lower), at a point near k = (0.21, 0.44, −0.63) (2 valleys, 0.18 eV lower) and further off at other points. Here k is in the reciprocal axes of the conventional cell. Valleys with a barrier of under 15 meV between them count as one. Where two bands cross, the interpolation can make the crossing look like a valley.", "The sums count the calculated bands' states within 1.2 eV of the band edges, with BoltzTraP2's limit on the Fermi function's argument (fd._FD_XMAX) set to 60. For the second set, our script finds the mean squared velocity at each energy in bins of 0.005 meV, on up to eight randomly shifted k-meshes.", "BoltzTraP2 interpolated the bands from 381 k-points that symmetry leaves distinct, and misses further points near the edges by about 2 meV. The crystal's lattice planes lie up to 9.3 Å apart, so each k-point near a band edge was put on a line of 12 across the zone, at right angles to those planes. As a check, the sums were repeated with lines of half as many, and with a Fourier series that is smoother from one line to the next, each time with other random shifts. That changes the given tables of Seebeck coefficients and conductivities by 3% or less, with a coefficient's size taken as at least 86 μV/K and at most 500.", "The values without an axis are for grains of all orientations side by side. In so low a symmetry the axes are the conductivity's principal ones, which are found anew at each doping and temperature. It can conduct under 5% as well along the third as it does at best, so the coefficient there is of little use.", "The highest power factor is sought among the dopings of 10¹⁷ to 10²¹ per cm³ that give the coefficient the carriers' own sign, and leave the Fermi level within 0.5 eV of the gap. At 900 K it is still rising at one of those limits."]}, "run_times": {"this_property": ["r²SCAN single point, 2 runs (36 atoms): 8 s (24 k-points) and 19 s (108 k-points) on 16 vCPUs (AMD EPYC).", "r²SCAN single point with band energies, 3 runs (36 atoms, 24 k-points): from 10 s (bands at 15 k-points) to 19 s (bands at 63 k-points) on 16 vCPUs (AMD EPYC), summing to 47 s.", "r²SCAN+SOC single point with band energies, 2 runs (36 atoms, 24 k-points): 30 s (bands at 55 k-points) and 46 s (bands at 110 k-points) on 16 vCPUs (AMD EPYC).", "r²SCAN+SOC single point with band energies, 2 runs (36 atoms, 24 k-points, bands at 129 k-points): 2.9 to 3.1 min each on 16 vCPUs (Intel Xeon).", "BoltzTraP2, band interpolation and Boltzmann transport, 3 runs (36 atoms, 19 bands): from 22 s to 25 s (both of those: 381 irreducible k-points) on 4 vCPUs (AMD EPYC), summing to 69 s.", "BoltzTraP2, band interpolation and search for valleys (36 atoms, 19 bands, 129 irreducible k-points): 2 s on 4 vCPUs (Intel Xeon).", "Together these used 2.3 vCPU-hours."]}}